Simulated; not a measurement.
{"formula": "Sr2Co(SeO3)2Cl2", "space_group": "P2_1/c", "property": "band gap and magnetic moments under pressure", "method": {"name": "r²SCAN+U (U = 2.3 eV on Co), from cells of slightly less and more volume with the shape and atoms relaxed, at 0 K", "program": "dft", "known_error": "In our tests of r²SCAN on nine mostly stiff crystals without moments, the gap's dE/d ln V was on average 1.0 eV from the measured one and its dE/dP 7 meV per GPa, though a soft crystal's error per GPa can be many times that, and those tests say nothing of a magnet's slopes."}, "notes": ["The remaining notes are on the crystal's structure and ground state.", "In our tests on oxides, the gap in r²SCAN with a U missed measured ones by 0.5 eV on average, and was about as often too wide as too narrow.", "r²SCAN+U can choose the wrong magnetic order, or give one to a crystal that really has none."], "caution": "Some of these results are doubtful; see the notes after them.", "values": {"gap_slope_with_pressure_meV_per_GPa": -3.5, "gap_slope_with_log_volume_eV": 0.2, "least_direct_gap_slope_with_log_volume_eV": 0.0, "log_moment_slope_with_log_volume": -0.01, "hydrostatic_bulk_modulus_GPa": 58.2}, "structure": {"cell": {"a": 5.371, "b": 6.45, "c": 13.211, "beta": 111.27}, "sites": [["Sr", "4e", 0.2817, 0.201, 0.7666], ["Co", "2a", 0, 0, 0], ["Se", "4e", 0.42, 0.7383, 0.9252], ["Cl", "4e", 0.064, 0.6709, 0.107], ["O", "4e", 0.1261, 0.6235, 0.3794], ["O", "4e", 0.3795, 0.573, 0.8227], ["O", "4e", 0.3838, 0.0785, 0.106]], "relaxed_in": "r²SCAN+U (U = 2.3 eV on Co)", "starting_structure": "a calculated one from the Materials Project"}, "ground_state": {"method": "r²SCAN+U", "program": "dft", "energy_above_hull_meV_per_atom": 0, "band_gap_eV": 3.67, "magnetic_order": "antiferromagnetic"}, "notes_on_the_results": {"notes": ["With 2% less and more volume (steps of 0.02 in ln V), and the shape and atoms relaxed, in the same magnetic order, the pressure changes by +1.23 and −1.09 GPa, which is a bulk modulus of 58.2 GPa. Each 1% of volume changes a by 0.22%, b by 0.30% and c by 0.45%, and the angles too.", "The r²SCAN+U gap changes by −6 meV when squeezed and by +2 meV when stretched, so dE/d ln V is 0.20 eV and dE/dP is −3.5 meV per GPa. The two sides differ, so that slope is rough.", "The least direct gap changes by −2 meV when squeezed and by −2 meV when stretched, so its dE/d ln V is 0.00 eV and its dE/dP is 0.1 meV per GPa. The two sides differ, so that slope is rough.", "The integral of the spin density's size, which is 0.23 μB per atom, changes by +0.02% when squeezed and by −0.02% when stretched, so d ln m/d ln V is −0.01.", "A slope of under 1 eV in the volume is within the method's error, so even its sign is unsure."]}, "run_times": {"this_property": ["r²SCAN+U relaxation in a fixed cell, 9 runs (52 atoms, 50 k-points, spin-polarised): from 52 s (3 steps) to 2.8 min (6 steps) on 16 vCPUs (AMD EPYC), summing to 18 min.", "r²SCAN+U single point with band energies, 3 runs (52 atoms, 50 k-points, spin-polarised): from 73 s (bands at 26 k-points) to 83 s (bands at 27 k-points) on 16 vCPUs (AMD EPYC), summing to 3.9 min.", "Together these used 5.8 vCPU-hours."]}}